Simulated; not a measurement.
{"formula": "La2ZnSn", "space_group": "Fm-3m", "property": "relaxed structure and formation energy", "method": {"name": "r²SCAN", "program": "dft", "known_error": "On alloys and other crystals with few anions or none in our tests, it missed measured formation enthalpies by 0.05 eV per atom and volumes by 1.5% on average. Its competing phases and elements may have used any of our builds. Put on one zero, their energies agreed within 0.13 meV per atom in nine of ten, but about one magnetic run in fifty ended in another state."}, "notes": ["A learned potential took the relaxation's first steps, and DFT finished it. No distortion of lower symmetry was looked for, except any that an order of spins or orbitals brings, so the crystal may be unstable against one.", "The values with spin–orbit coupling rest on a further run, with no atom moved. All the others leave it out.", "The hull is built from a list of measured and predicted phases of these elements, in the same method. Most of those were relaxed by a learned potential and then loosely by DFT, which in a few left the potential's cell as it was.", "The states at the Fermi level are averaged over about 0.1 eV.", "The formation energy is relative to double hcp La, hcp Zn and grey Sn.", "Our list of phases has no other structure of this formula, so none was compared.", "r²SCAN puts grey tin, the reference for Sn, about 0.1 eV per atom too far below white tin, the metal (against the real difference in Mehl et al., arXiv:2010.07168). So a metal's formation energy can be about 0.1 eV too high for each Sn atom, as our fit to measured intermetallics also finds, with a wide scatter. That changes its energy above the hull only where elemental Sn is a competing phase."], "structure": {"cell": {"a": 7.735}, "sites": [["La", "8c", 0.25, 0.25, 0.25], ["Zn", "4a", 0, 0, 0], ["Sn", "4b", 0.5, 0.5, 0.5]], "relaxed_in": "r²SCAN", "before_relaxation": {"source": "a calculated one from the Alexandria database", "space_group": "Fm-3m", "cell": {"a": 7.734}, "sites": [["La", "8c", 0.25, 0.25, 0.25], ["Zn", "4a", 0, 0, 0], ["Sn", "4b", 0.5, 0.5, 0.5]]}}, "values": {"formation_energy_eV_per_atom": -0.597, "energy_above_hull_meV_per_atom": 101, "cohesive_energy_eV_per_atom": 3.75, "band_gap_eV": 0.0, "states_at_fermi_level_per_eV_per_atom": 0.62, "unenhanced_sommerfeld_coefficient_mJ_per_K2_per_mol_of_atoms": 1.46, "density_g_per_cm3": 6.63, "volume_Å3_per_atom": 28.92, "magnetic_order": "none", "formation_energy_with_spin_orbit_eV_per_atom": -0.599, "band_gap_with_spin_orbit_eV": 0.0, "states_at_fermi_level_with_spin_orbit_per_eV_per_atom": 0.63, "dimensions_of_bonding": 3, "is_polar": false, "nearest_neighbours_Å": {"La–Sn": 3.35, "La–Zn": 3.35}, "neighbours": {"La": "4 Zn at 3.35 Å, 4 Sn at 3.35 Å and 6 La at 3.87 Å", "Zn": "8 La at 3.35 Å [cube]", "Sn": "8 La at 3.35 Å [cube]"}, "shortest_distances_of_other_pairs_Å": {"Zn–Sn": 3.87}, "lowest_mixture_of_other_formulas": [{"formula": "LaZn2", "space_group": "Imma", "share_of_atoms": 0.375, "formation_energy_eV_per_atom": -0.4, "structure_is_from": "the Materials Project"}, {"formula": "La5Sn3", "space_group": "P6_3/mcm", "share_of_atoms": 0.333, "formation_energy_eV_per_atom": -0.832, "structure_is_from": "the Materials Project"}, {"formula": "La4Sn3", "space_group": "I-43d", "share_of_atoms": 0.292, "formation_energy_eV_per_atom": -0.931, "structure_is_by_analogy": true}], "energy_above_that_mixture_meV_per_atom": 101}, "notes_on_the_results": {"notes": ["The relaxed crystal is itself among the listed phases, one built by analogy with a form of Pm₂ZnSn.", "No lower state came from starting with parallel or opposed spins."]}, "run_times": {"relaxation_and_ground_state": ["The learned potential PET-MAD, first guess at the structure, which DFT may not use (4 atoms): 11 s on 4 vCPUs (Intel Xeon).", "r²SCAN single point, 11 runs: from 5 s (4 atoms, 7×7×7 k-mesh, light settings) to 15 s (8 atoms, 216 k-points, spin-polarised, light settings) on 4 vCPUs (AMD EPYC), summing to 95 s.", "r²SCAN relaxation, 2 runs (4 atoms, 4 steps): 9 s (7×7×7 k-mesh) and 17 s (12×12×12 k-mesh) on 4 vCPUs (AMD EPYC).", "r²SCAN single point with band energies (4 atoms, 7×7×7 k-mesh, bands at 72 k-points): 6 s on 4 vCPUs (AMD EPYC).", "r²SCAN single point with density of states (4 atoms, 11×11×11 k-mesh): 10 s on 4 vCPUs (AMD EPYC).", "r²SCAN+SOC single point with density of states (4 atoms, 11×11×11 k-mesh): 11 s on 16 vCPUs (AMD EPYC).", "Together these used 13 vCPU-minutes."]}}